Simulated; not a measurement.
{"subject": "a clean grain boundary", "material": "Sn (β-tin)", "boundary": "(332)[1-10] symmetric tilt boundary", "method": "Plane-wave PAW DFT in our DFT code, at 0 K, without vibrations or spin–orbit coupling. The cell is a periodic bicrystal of 60 atoms, with two equivalent boundaries about 16 Å apart. r²SCAN relaxed its atoms (to 0.01 eV/Å, from a shaken start in place of the program's test for saddles) and its third vector, with the other two held at r²SCAN's bulk lattice. The boundary's energy is the bicrystal's excess over the perfect crystal, on the same k-points in the plane. The work of separation is the energy to part one boundary into two faces in the same repeat, so it has no plastic work and no larger reconstruction. The faces are as the cut leaves them, and may keep part of the boundary. r²SCAN relaxed the faces on a coarser mesh, and their energy is on the bicrystal's. The values in PBEsol and RPBE are single points on r²SCAN's structures, scaled evenly to each method's own bulk volume. The bicrystal's mesh has 80 k-points, a Gaussian smearing of 0.15 eV is extrapolated to none, and the smooth cutoff's middle is 450 eV in r²SCAN, 450 eV in PBEsol and 450 eV in RPBE. The search for lower electronic states was on for these energies.", "search": "Potentials only proposed the structures. 9,308 trials, many with annealing, varied the grains' slide and the boundary's number of atoms, in repeats of up to 2 coincidence cells. Most ran on the learned potential NEP89, and the learned potential PET-MAD ranked the best. The first two searches, which were independent, ended on the same energy. r²SCAN relaxed 4 candidates, and this is the lowest that ended soundly, or the simplest within 0.003 J/m² plus 0.7% of it. The cut is the weakest that the potential found among 26 flat and wavy ones, with the two weakest compared in r²SCAN.", "lab_check": "This sort missed its lab check, of clean boundaries in metals. The median of three of our higher-energy boundaries stood for a polycrystal. The energies were measured hot, and ours are at 0 K. Works of separation are unchecked.", "our_tests": "These are of samples from all our crystals. Of 62 boundaries searched again, about three times as long and from other seeds, 4 fell by 3 to 5% in energy and no other by over 1%. In 30, grains 1.7 times as thick changed the energy by 1.3% on average (at most 6.5%), and the excess volume by 0.03 Å (10% of its mean). Relaxing 13 again, with no symmetry and the program's own tolerances and test for saddles, left 12 within 0.5%, while one grain of the other transformed. On six, VASP's r²SCAN was within 3% of our DFT code's in the work of separation, and in the energy within 4%, or 0.003 J/m² for a twin of 0.02.", "doubts": ["In our r²SCAN single points α-tin lies about 0.12 eV an atom below β-tin, and the simple hexagonal form only 0.006 above, so open or wide cores may be favoured.", "Some of these results are doubtful; see the notes after them."], "geometry": {"relation": "The upper grain is the lower one turned by 180° about the boundary's normal.", "disorientation_deg": 82, "lower_grain's_directions": {"x": "[1-10]", "y": "[11-3]"}, "r²SCAN_lattice_constants_A": [5.883, 5.883, 3.189], "in_series": ["symmetric tilt about [1-10], at 98° (the tilt angle, which is 0° on (001))", "twins by 180° about the boundary's normal"]}, "boundary_energy_J_m2": {"r²SCAN": 0.173, "PBEsol": 0.285, "RPBE": 0.151}, "work_of_separation_J_m2": {"r²SCAN": 0.88, "PBEsol": 1.01, "RPBE": 0.53}, "agreement": "The methods agree on the sign of the boundary's energy, and span 77% of r²SCAN's value. The methods agree on the sign of the work of separation, and span 55% of r²SCAN's value.", "r²SCAN_plain_faces": {"about": "r²SCAN relaxed the perfect crystal's slab, 14 Å thick or more and in its smallest repeat, at the flat cut on this plane that the potential found weakest. Where the grains' planes differ, it's the mean of their two slabs. The work to those faces is the work of that cleaving less the boundary's energy. ", "work_of_cleaving_the_perfect_crystal_J_m2": 1.09, "work_of_separation_to_those_faces_J_m2": 0.92}, "r²SCAN_form": {"about": "A bond joins atoms within 4.12 Å. An atom is disturbed if its nearest shells, of twelve or more atoms, lie, as a root mean square, over a tenth of the shortest bond from their places in either grain. A hole's radius is the distance from its middle to the nearest nucleus. Counts are for one boundary.", "excess_volume_A3_per_A2": 0.29, "repeat_in_coincidence_cells": 1, "repeat's_area_A2": 52.7, "the_boundary's_plane_is": "no mirror or glide plane", "disturbed_atoms_per_nm2": 22.8, "net_bonds_missing_per_nm2": 19.0, "bonds_cut_in_separation_per_nm2": 26.5, "shortest_distances_A": {"bicrystal": {"Sn–Sn": 2.92}, "bulk": {"Sn–Sn": 3.05}}, "roomiest_hole's_radius_A": {"bicrystal": 2.63, "bulk": 2.27}}, "r²SCAN_sites": {"about": "The 10 most disturbed of the boundary's unlike sites, and then the bulk's.", "columns": ["element", "height_over_the_boundary_A", "in_each_repeat", "bonds", "shortest_bond_A", "mean_bond_A", "voronoi_volume_A3", "bader_charge_e"], "rows": [["Sn", 0.53, 2, 8, 2.95, 3.34, 30.6, -0.01], ["Sn", 0.53, 2, 7, 2.92, 3.24, 30.8, -0.01], ["Sn", 1.76, 2, 9, 2.97, 3.3, 27.5, 0.02], ["Sn", 2.9, 2, 9, 2.95, 3.37, 28.7, 0.01], ["Sn", 2.88, 2, 10, 2.92, 3.44, 28.5, -0.02], ["Sn", 1.67, 2, 9, 2.97, 3.31, 27.6, 0.0], ["Sn", 3.77, 2, 9, 2.96, 3.34, 28.2, -0.01], ["Sn", 3.8, 2, 9, 2.96, 3.32, 27.8, -0.01], ["Sn", 4.85, 2, 10, 3.01, 3.37, 27.3, -0.01], ["Sn", 4.87, 2, 10, 3.02, 3.35, 27.1, -0.01], ["Sn", "bulk", null, 10, 3.05, 3.37, 27.6, 0.0]]}, "r²SCAN_other_forms": [{"repeat_in_coincidence_cells": 1, "boundary_energy_J_m2": 0.23, "excess_volume_A3_per_A2": 0.2}, {"repeat_in_coincidence_cells": 1, "boundary_energy_J_m2": 0.237, "excess_volume_A3_per_A2": 0.25}], "r²SCAN_structure": {"about": "The relaxed bicrystal, in Cartesian Å. One boundary lies at z = 15.99, and the other at about 0.", "cell": [[8.32, 0.0, 0.0], [0.0, 6.339, 0.0], [0.0, 0.0, 31.974]], "atoms": ["Sn 1.44 4.59 0.53", "Sn 2.64 1.19 0.53", "Sn 7.21 5.63 1.67", "Sn 5.08 2.36 1.76", "Sn 3.15 4.38 2.88", "Sn 0.89 1.24 2.90", "Sn 7.27 3.30 3.77", "Sn 5.09 0.08 3.80", "Sn 1.00 5.23 4.85", "Sn 3.07 2.06 4.87", "Sn 7.18 0.84 5.88", "Sn 5.21 3.97 5.91", "Sn 3.07 5.91 6.95", "Sn 1.00 2.75 6.98", "Sn 5.11 1.58 7.99", "Sn 7.27 4.75 7.99", "Sn 1.00 0.42 9.01", "Sn 3.07 3.60 9.03", "Sn 5.21 5.54 10.07", "Sn 7.18 2.33 10.10", "Sn 3.07 1.11 11.11", "Sn 1.00 4.28 11.13", "Sn 5.09 3.09 12.18", "Sn 7.27 6.21 12.22", "Sn 0.89 1.93 13.08", "Sn 3.15 5.13 13.10", "Sn 5.08 0.81 14.23", "Sn 7.21 3.87 14.32", "Sn 2.64 1.98 15.46", "Sn 1.44 4.92 15.46", "Sn 6.88 1.75 16.51", "Sn 5.68 5.15 16.52", "Sn 1.11 0.70 17.65", "Sn 3.24 3.98 17.74", "Sn 5.17 1.96 18.87", "Sn 7.43 5.10 18.89", "Sn 1.05 3.04 19.76", "Sn 3.23 6.26 19.79", "Sn 7.32 1.11 20.84", "Sn 5.25 4.28 20.86", "Sn 1.14 5.50 21.87", "Sn 3.11 2.37 21.90", "Sn 5.25 0.43 22.94", "Sn 7.32 3.59 22.96", "Sn 3.21 4.75 23.98", "Sn 1.05 1.58 23.98", "Sn 7.32 5.92 25.00", "Sn 5.25 2.74 25.02", "Sn 3.11 0.80 26.06", "Sn 1.14 4.01 26.09", "Sn 5.25 5.23 27.10", "Sn 7.32 2.06 27.12", "Sn 3.23 3.24 28.17", "Sn 1.05 0.13 28.20", "Sn 7.43 4.40 29.07", "Sn 5.17 1.21 29.09", "Sn 3.24 5.53 30.22", "Sn 1.11 2.46 30.31", "Sn 5.68 4.36 31.44", "Sn 6.88 1.42 31.45"]}, "notes_on_the_results": {"doubts": ["So small an energy is sensitive to the k-points. "]}, "run_times": ["search for the boundary's low forms, on the learned potential NEP89 (in LAMMPS) and the learned potential PET-MAD, 4 runs: 728 to 1,059 s each on 16 vCPUs (AMD EPYC, Intel Xeon).", "r²SCAN relaxation of the bulk, in our DFT code (2 atoms): 117 s on 16 vCPUs (AMD EPYC).", "r²SCAN relaxation of one form of the boundary, with single points of it and of the perfect crystal, in our DFT code, 4 runs (52 to 60 atoms): 313 to 1,123 s each on 16 vCPUs (AMD EPYC 9755, Intel Xeon).", "r²SCAN single points of the bicrystal and the perfect crystal, in our DFT code, 3 runs (52 to 60 atoms): 190 to 792 s each on 16 vCPUs (Intel Xeon).", "search for the weakest cut, on the learned potential PET-MAD (60 atoms): 95 s on 16 vCPUs (AMD EPYC).", "r²SCAN relaxation and single point of the cleaved cell, in our DFT code, 3 runs (28 to 60 atoms): 147 to 1,213 s each on 16 vCPUs (AMD EPYC, Intel Xeon).", "PBEsol relaxation of the bulk, in our DFT code (2 atoms): 77 s on 16 vCPUs (AMD EPYC).", "PBEsol single points of the bicrystal and the perfect crystal, in our DFT code (60 atoms): 244 s on 16 vCPUs (AMD EPYC).", "PBEsol single point of the cleaved cell, in our DFT code (60 atoms): 215 s on 16 vCPUs (Intel Xeon).", "RPBE relaxation of the bulk, in our DFT code (2 atoms): 103 s on 16 vCPUs (AMD EPYC).", "RPBE single points of the bicrystal and the perfect crystal, in our DFT code (60 atoms): 339 s on 16 vCPUs (Intel Xeon 6975P-C).", "RPBE single point of the cleaved cell, in our DFT code (60 atoms): 453 s on 16 vCPUs (Intel Xeon).", "search for the perfect crystal's weakest flat cut, on the learned potential PET-MAD (28 atoms): 27 s on 8 vCPUs (AMD EPYC)."]}